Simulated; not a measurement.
{"formula": "Fe4Pd3Pt", "space_group": "Pmma", "property": "plasma frequency and Fermi velocity", "method": {"name": "r²SCAN", "program": "The DFT code and BoltzTraP2 26.3.1", "known_error": "In our tests on 28 metals, its plasma frequencies missed the measured ones by 13% in the median and were mostly too high, most of all in the magnets Fe and FeSn, at 1.7 and 2.6 times the measured."}, "notes": ["BoltzTraP2 interpolated the bands from 7667 irreducible k-points. The sums over the Fermi surface are at 300 K, without spin–orbit coupling. The plasma frequency is Drude's, unscreened. All electrons are taken to have one mean free path λ, which isn't calculated. Correlations that make electrons heavier are left out.", "These are the figures of the magnetic order that is given, and can change much with that order.", "The remaining notes are on the crystal's structure and ground state.", "r²SCAN puts the magnetic metals Cr, Fe and Co too low in energy beside many of their compounds, so one that has been made can seem unstable, most of all where that element is among its competing phases.", "r²SCAN can give a metal moments that are too large, or that the real one lacks, and can choose the wrong order."], "structure": {"cell": {"a": 8.767, "b": 5.433, "c": 4.621}, "sites": [["Fe", "4g", 0, 0.2521, 0], ["Fe", "4k", 0.25, 0.2557, 0.3464], ["Pd", "2c", 0, 0, 0.5], ["Pd", "2e", 0.25, 0, 0.8577], ["Pd", "2f", 0.25, 0.5, 0.8551], ["Pt", "2d", 0, 0.5, 0.5]], "relaxed_in": "r²SCAN", "starting_structure": "a calculated one from the Alexandria database"}, "values": {"plasma_frequency_eV": 5.46, "rms_fermi_velocity_1e5_m_per_s": 4.85, "resistivity_times_mean_free_path_1e-16_ohm_m2": 11.0, "lowest_plasma_frequency_eV": 5.44, "highest_plasma_frequency_eV": 5.47, "resistivity_times_mean_free_path_along_best_axis_1e-16_ohm_m2": 10.1, "resistivity_times_mean_free_path_along_worst_axis_1e-16_ohm_m2": 11.9, "spin_polarisation_of_current_percent": 63}, "ground_state": {"method": "r²SCAN", "program": "dft", "energy_above_hull_meV_per_atom": 28, "magnetic_order": "ferromagnetic"}, "notes_on_the_results": {"notes": ["The plasma frequency is 5.47 eV along b, 5.47 along c and 5.44 along a, with a root mean square of 5.46.", "The resistivity times λ is 10.1 × 10⁻¹⁶ Ω m² along b, 11.1 along a and 11.9 along c, with a harmonic mean of 11.0.", "The mean plasma frequency is 4.93 eV for the majority spin and 2.35 eV for the minority spin, which add in squares. In these sums the two spins have 0.13 and 0.54 states per eV and atom, with root-mean-square velocities of 10.0 and 2.33 × 10⁵ m/s. With one relaxation time, the current's spin polarisation is 63%, in favour of the majority spin."]}, "run_times": {"this_property": ["r²SCAN single point with band energies, 64 runs (16 atoms, 432 k-points, spin-polarised): from 32 s (bands at 233 k-points) to 2.3 min (bands at 224 k-points) on 16 vCPUs, summing to 78 min.", "BoltzTraP2, band interpolation and Boltzmann transport, 5 runs (16 atoms, 22 bands): from 37 s (175 irreducible k-points) to 98 s (2,800 irreducible k-points) on 4 vCPUs (Intel Xeon), summing to 4.4 min.", "BoltzTraP2, band interpolation and Boltzmann transport (16 atoms, 22 bands, 7,667 irreducible k-points): 4.1 min on 32 vCPUs (AMD EPYC).", "Together these used 23 vCPU-hours."]}}